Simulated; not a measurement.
{"film": "amorphous In–Ga–Zn oxide (In:Ga:Zn = 3:1:1)", "defect": "an oxygen vacancy", "method": "Plane-wave PAW DFT in VASP 6.6.1, with the potentials In_d, Ga_d_GW, Zn, O and H, at 450 eV, in a periodic amorphous cell of about 72 metal atoms, made self-consistent at the one k-point (¼, ¼, ¼). Each run begins with a rough one in PBEsol, which in a charged cell gives a BRMIX warning, as it starts from neutral atoms. Every run is a single point at a structure that r²SCAN relaxed in our DFT code, in a cell that a learned potential had quenched. A defect's structure is a minimum from a search about one site. It needn't be the lowest there, nor its charge the stable one. The cell has one defect for about 100 O, and a uniform background cancels any charge. Its O are matched to the perfect film's by the least movement, which also names any vacant site, and a distance from the defect is from the nearest of that site and its H. r²SCAN and LAK are meta-GGAs, and HSE06 is a screened hybrid. A shift is a core electron's binding energy, as XPS sees it, less its element's mean in the perfect cell. An initial-state shift has no hole, and is that of the depth of r²SCAN's 1s level, for the metals too. A shift with the hole comes from the cost in total energy of taking an electron from one atom's O 1s, In 3d, Ga 2p or Zn 2p shell and out of the cell, while the valence electrons relax, without spin, and the atoms and the other core electrons are held. That cost less the 1s level's depth is set against its mean over eight O, or two atoms of that metal, drawn at random from the perfect cell, and the difference is added to the initial-state shift. A defect's cell is aligned with the perfect one on the levels of the half of the atoms that lie furthest from the defect. The atoms described are any hydroxyl's O, the nearest metal to any H on metal and, where electrons are trapped, the nearby metal or pair of metals whose spheres gain most s electrons in r²SCAN. Beside an H, those must also match the metals that hold the electrons in our DFT code. If that leaves no O or no metal, the most changed one is added, which is that within 4 Å whose 1s level the defect moves most, up or down. In, Ga and Zn count as bonded to O within 2.65, 2.35 and 2.5 Å, and to H within 2.45, 2.2 and 2.25, and H to O within 1.3.", "film's_making": "The film is modelled by 8 cubic, periodic and stoichiometric cells of 168 atoms, with no surface and no hydrogen of their own. A learned potential cooled each from a melt, at 10 K/ps from 1,900 to 700 K, at no pressure. r²SCAN relaxed the cells to zero pressure, though a cube keeps a shear stress of about 1 GPa, and aged them: it put a vacancy (neutral, and +2) or a proton at each O, or a hydride beside each metal atom, relaxed, undid that and relaxed again, and kept any form that was over 0.04 eV lower with no O–O or metal–metal bond. A wider search can still find lower ones. A sputtered or ALD film isn't made so, and its structure may differ.", "known_errors": "An initial-state shift can have the wrong sign beside a defect: in our first 450 or so defects, r²SCAN's hole added 0.4 to 1.0 eV at a hydroxyl, and took 0.3 to 1.0 eV from a metal with trapped electrons, 0.2 ± 0.1 from a hydride's metal and 0.1 ± 0.2 from an O beside a vacancy. Beside a charged defect that was alone, with no free carriers, the shifts would be roughly 0.2 eV higher for each positive charge and lower for each negative one, which can be 100% of them, and that isn't added. The few drawn atoms leave the zero of the shifts with a hole unsure by about 0.04 eV, or 8% of a shift of 0.5 eV. In five defects' cells, a cutoff of 600 eV or four k-points moved r²SCAN's shifts by at most 0.01 eV, or 2% of their mean size. Between gases, such shifts were within about 5% of those of PySCF with all electrons, though each metal had only two or three gases. No larger cell was tried, and no second code has repeated a film.", "lab_check": "Against hydroxyls' measured O 1s shifts in eight crystalline hydroxides and oxyhydroxides, r²SCAN's were 14% (0.16 eV) off on average, mostly too small, which passes our bar of 25%. LAK's and HSE06's were 12% off. In amorphous InGaZnO₄, ZnGa₂O₄ and ZnAl₂O₄, seven separations of O 1s from a metal's line, less the same in that metal's own oxide, were 92% (0.23 eV) off in r²SCAN, which misses that bar, though the sources themselves scatter by 0.1 to 0.3 eV. The shifts of metal–metal bonds in GaSe and InSe had the right sign and were 33% too small, but are too few for a test. No shift at a vacancy or a hydride was checked.", "series": "XPS shifts: oxygen vacancies in amorphous In–Ga–Zn oxide (In:Ga:Zn = 3:1:1)", "cell": {"name": "cell 2, site 72", "atoms_with_no_defect": "In42 Ga14 Zn14 O98", "side_Å": 12.91, "film's_density_g/cm³": 6.27}, "charge": "0", "metals_about_the_vacant_site_in_the_perfect_film": "In2Zn", "atoms_within_4_Å_of_the_defect_or_described_below,_by_their_numbers_in_this_cell,_xyz_in_Å": "the vacant site: 0.00 0.00 0.00; In 1: 1.49 0.28 1.33; Zn 59: 0.68 1.43 -1.36; O 118: 0.28 -2.15 0.22; O 126: 0.41 -0.22 -2.50; O 150: -2.35 -0.75 -0.82; In 7: -0.77 -1.81 -1.74; In 12: -2.31 -0.45 1.30; O 127: -0.74 0.08 2.64; O 113: -1.92 2.21 -0.58; O 141: 3.20 0.09 -0.01; O 123: 1.28 2.33 2.04; O 111: 0.81 3.30 -0.46; Ga 51: -2.94 0.98 -1.47; O 104: -1.91 -2.43 2.12; In 32: 1.78 -3.29 -0.72; O 135: 2.48 2.03 -2.12; Ga 52: 0.11 3.68 1.24; O 71: -0.05 2.48 -3.01; Zn 63: -0.88 0.80 -3.73; Ga 54: -0.81 1.76 3.48", "about_this_form": ["In r²SCAN this form's highest filled level lies over the conduction edge or within 0.3 eV of it, so in a larger cell the band may take its electrons."], "atoms": [{"line": "O 1s of atom 127", "is": "the most changed O within 4 Å", "neighbours_(and_how_many_O_each_metal_has)": "Ga at 1.88 Å (4 O), In at 2.13 Å (5 O), In at 2.20 Å (5 O), In at 2.59 Å (4 O)", "from_the_defect_Å": 2.74, "in_the_perfect_film": "Ga at 1.87 Å (5 O), In at 2.13 Å (5 O), In at 2.16 Å (6 O), In at 2.51 Å (6 O)", "moved_from_there_Å": 0.16, "initial-state_shift_in_r²SCAN_eV": 1.07, "of_which_the_change_from_the_perfect_film_eV": 0.3, "shift_with_the_hole_eV": {"r²SCAN": 0.83, "LAK": 0.82, "HSE06": 0.78}}, {"line": "In 3d of atom 1", "is": "a metal with a share of the trapped electrons", "neighbours": "O at 2.16, 2.18, 2.18 and 2.59 Å; nearest metal Zn at 3.03 Å", "from_the_defect_Å": 2.01, "in_the_perfect_film": "O at 2.10, 2.14, 2.19, 2.20, 2.38 and 2.51 Å; nearest metal Zn at 3.32 Å", "moved_from_there_Å": 0.4, "s_electrons_gained_in_r²SCAN": 0.17, "initial-state_shift_in_r²SCAN_eV": 0.44, "of_which_the_change_from_the_perfect_film_eV": 0.43, "shift_with_the_hole_eV": {"r²SCAN": -0.7, "LAK": -0.7, "HSE06": -0.9}}], "other_atoms_within_4_Å": {"columns": "the atom (and its neighbours), its distance from the defect in Å, its initial-state shift in r²SCAN, and the change in that from the perfect film, in eV", "rows": ["Zn 59 (4 O, was 5 O) 2.08 0.71 0.51", "O 118 (In3) 2.18 -0.20 0.18", "O 126 (In2Zn2) 2.54 0.71 0.25", "O 150 (In3Ga) 2.60 0.98 0.10", "In 7 (5 O, was 4 O) 2.62 0.31 -0.13", "In 12 (5 O, was 6 O) 2.69 0.82 0.03", "O 113 (InGaZn) 2.98 -0.07 0.13", "O 141 (In2Ga) 3.20 0.34 0.05", "O 123 (In2Ga, was In2Ga2) 3.35 -0.09 -0.04", "O 111 (In2GaZn) 3.43 0.56 0.12", "Ga 51 (4 O) 3.43 0.12 0.02", "O 104 (In4) 3.75 0.44 -0.09", "In 32 (5 O) 3.81 -0.16 0.00", "O 135 (In2GaZn) 3.84 0.41 -0.06", "Ga 52 (5 O) 3.88 -0.04 0.01", "O 71 (In2Zn2) 3.90 -0.24 0.01", "Zn 63 (4 O) 3.91 0.25 -0.02", "Ga 54 (4 O, was 5 O) 3.98 0.23 0.11"]}, "initial-state_shifts_in_r²SCAN_of_the_cell's_97_O": {"mean_change_from_the_perfect_film_of_the_11_within_4_Å_eV": 0.09, "greatest_eV": {"here": 1.07, "at_the_same_sites_in_the_perfect_film": 0.88}, "number_over_+0.8_eV": {"here": 2, "at_the_same_sites_in_the_perfect_film": 1}}, "mean_seconds_for_one_hole_on_16_vCPUs,_with_the_last_two_starting_from_r²SCAN's_orbitals": {"the start in PBEsol": 269, "r²SCAN": 430, "LAK": 651, "HSE06": 2888}, "run_times": ["r²SCAN ground state, with core levels and field gradients, in VASP, 2 runs (167 to 168 atoms): 575 to 664 s each on 16 vCPUs (AMD EPYC, Intel Xeon).", "single points with a core hole in r²SCAN, then LAK, then HSE06, in VASP, 2 runs (167 atoms): 4,223 to 4,256 s each on 16 vCPUs (AMD EPYC).", "LAK ground state, with core levels and field gradients, in VASP (167 atoms): 670 s on 16 vCPUs (Intel Xeon).", "HSE06 ground state, with core levels and field gradients, in VASP (167 atoms): 3,255 s on 16 vCPUs (Intel Xeon)."]}